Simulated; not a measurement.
{"formula": "K2ZrI2Br4", "space_group": "C2/m", "property": "band gap", "method": {"name": "HSE06, without phonons or spin–orbit coupling, but for the values that name the coupling", "program": "dft", "known_error": "In our tests on 150 semiconductors to which it gave 1 to 4 eV, HSE06 missed the measured gap by 0.3 eV on average, and was up to about 1 eV too narrow in ionic ones."}, "notes": ["HSE06's band edges were sought on its k-mesh, at points where the ground state's bands lie at or near their edges, and where its own levels pointed to a narrower gap. So a place that symmetry doesn't fix is usually taken from those bands, and is only rough.", "The change that spin–orbit coupling makes to the gap is from HSE06 made self-consistent with it.", "In our tests on 16 gaps under 4 eV, HSE06 with the coupling was 0.2 eV narrower than measured on average, and it can be 1 eV narrower in an ionic crystal.", "Coordinates of k are in the reciprocal axes of the conventional cell."], "structure": {"cell": {"a": 13.412, "b": 7.484, "c": 7.636, "beta": 124.11}, "sites": [["K", "4i", 0.2482, 0, 0.7902], ["Zr", "2a", 0, 0, 0], ["I", "4i", 0.2521, 0, 0.3344], ["Br", "8j", 0.0396, 0.2465, 0.801]], "relaxed_in": "r²SCAN+rVV10", "starting_structure": "a calculated one from the Alexandria database"}, "values": {"band_gap_eV": 3.34, "gap_type": "indirect, but nearly direct", "valence_top_at": "near k = (0.09, 0, −0.16)", "conduction_bottom_at": "zone-boundary point k = (0.5, 0.5, −0.5)", "least_direct_gap_eV": 3.36, "least_direct_gap_at": "Γ", "band_gap_with_spin_orbit_eV": 3.06, "gap_type_with_spin_orbit": "direct, or nearly so", "least_direct_gap_with_spin_orbit_eV": 3.06}, "ground_state": {"method": "r²SCAN+rVV10", "program": "dft", "energy_above_hull_meV_per_atom": 13, "band_gap_eV": 2.68, "band_gap_with_spin_orbit_eV": 2.42, "magnetic_order": "none"}, "run_times": {"this_property": ["HSE06 single point with band energies, 2 runs (9 atoms): 11 s (16 k-points, bands at 1 k-point) and 21 s (3×3×3 k-mesh, bands at 8 k-points) on 16 vCPUs (Intel Xeon).", "HSE06+SOC single point with band energies (9 atoms, 16 k-points, bands at 1 k-point): 63 s on 16 vCPUs (Intel Xeon).", "Together these used 25 vCPU-minutes."]}}